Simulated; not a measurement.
{"formula": "Ba2Au7Ga", "space_group": "P-4m2", "property": "band gap", "method": {"name": "HSE06, without phonons or spin–orbit coupling", "program": "dft", "known_error": "In our tests HSE06 closed several narrow gaps, of up to 0.3 eV, and an optical one of 0.75 eV. A zero can also be false where the real crystal has a lower symmetry."}, "values": {"band_gap_eV": 0.0, "band_gap_with_spin_orbit_eV": null}, "structure": {"cell": {"a": 4.687, "c": 11.063}, "sites": [["Ba", "2g", 0, 0.5, 0.2428], ["Au", "1a", 0, 0, 0], ["Au", "1b", 0.5, 0.5, 0], ["Au", "1c", 0.5, 0.5, 0.5], ["Au", "2g", 0, 0.5, 0.6195], ["Au", "2g", 0, 0.5, 0.8622], ["Ga", "1d", 0, 0, 0.5]], "relaxed_in": "r²SCAN", "starting_structure": "a calculated one from the Alexandria database"}, "ground_state": {"method": "r²SCAN", "program": "dft", "energy_above_hull_meV_per_atom": 68, "band_gap_eV": 0.0, "band_gap_with_spin_orbit_eV": 0.0, "magnetic_order": "none"}, "notes_on_the_results": {"notes": ["HSE06 with spin–orbit coupling wasn't run, since so plain a metal would have no gap with it either."]}, "run_times": {"this_property": ["HSE06 single point with band energies (10 atoms, 64 k-points, bands at 5 k-points): 57 s on 16 vCPUs (Intel Xeon)."]}}